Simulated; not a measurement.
{"formula": "MgIn2S4", "space_group": "P4_122", "property": "relaxed structure and formation energy", "method": {"name": "r²SCAN", "program": "dft", "known_error": "On compounds other than oxides and halides in our tests, it missed measured formation enthalpies by 0.06 eV per atom and volumes by 1.6% on average. Its competing phases and elements may have used any of our builds. Put on one zero, their energies agreed within 0.13 meV per atom in nine of ten, but about one magnetic run in fifty ended in another state."}, "notes": ["A learned potential took the relaxation's first steps, and DFT finished it. No distortion of lower symmetry was looked for, except any that an order of spins or orbitals brings, so the crystal may be unstable against one.", "The hull is built from a list of measured and predicted phases of these elements, in the same method. Most of those were relaxed by a learned potential and then loosely by DFT, which in a few left the potential's cell as it was.", "A label such as In1 counts that element's sites, in the structure's order.", "The formation energy is relative to hcp Mg, tetragonal In and orthorhombic S₈.", "The gap in r²SCAN is typically 20 to 30% too narrow, by our tests."], "caution": "Some of these results are doubtful; see the notes after them.", "values": {"formation_energy_eV_per_atom": -1.043, "energy_above_hull_meV_per_atom": 0, "cohesive_energy_eV_per_atom": 3.66, "band_gap_eV": 1.59, "gap_is_direct": false, "least_direct_gap_eV": 1.71, "density_g_per_cm3": 4.07, "volume_Å3_per_atom": 22.26, "magnetic_order": "none", "dimensions_of_bonding": 3, "is_polar": false, "nearest_neighbours_Å": {"In–S": 2.48, "Mg–S": 2.57}, "neighbours": {"Mg": "6 S (2 at 2.57, 2 at 2.58 and 2 at 2.61 Å) [MgS₆ octahedron, angles 86 to 95°]", "In1": "6 S (2 at 2.59, 2 at 2.62 and 2 at 2.65 Å) [InS₆ octahedron, angles 85 to 96°]", "In2": "4 S (2 at 2.48 and 2 at 2.50 Å) [InS₄ tetrahedron]", "S1": "2 In at 2.48 and 2.59 Å and 2 Mg at 2.57 and 2.58 Å", "S2": "3 In (1 at 2.50, 1 at 2.62 and 1 at 2.65 Å) and 1 Mg at 2.61 Å"}, "shortest_distances_of_other_pairs_Å": {"Mg–Mg": 3.74, "Mg–In": 3.8, "In–In": 3.88}, "lowest_mixture_of_other_formulas": [{"formula": "Mg9In26S48", "space_group": "Cm", "share_of_atoms": 0.912, "formation_energy_eV_per_atom": -0.974, "structure_is_from": "the Materials Project"}, {"formula": "MgS", "space_group": "Fm-3m", "share_of_atoms": 0.088, "formation_energy_eV_per_atom": -1.677, "structure_is_from": "the Materials Project"}], "energy_above_that_mixture_meV_per_atom": -7}, "measured": ["Measured on MgIn2S4 (spinel, Fd-3m): density 4.132 g/cm³ (X-ray density).", "Measured on MgIn2S4 (Fd-3m): volume 21.80 Å³/atom (diffraction)."], "structure": {"cell": {"a": 7.611, "c": 10.76}, "sites": [["Mg", "4a", 0, 0.2419, 0], ["In", "4b", 0.5, 0.2398, 0], ["In", "4c", 0.2512, 0.2512, 0.375], ["S", "8d", 0.0125, 0.2469, 0.76], ["S", "8d", 0.2476, 0.4785, 0.9932]], "relaxed_in": "r²SCAN", "before_relaxation": {"source": "a calculated one from the Open Quantum Materials Database", "space_group": "P4_122", "cell": {"a": 7.653, "c": 10.825}, "sites": [["Mg", "4a", 0, 0.2411, 0], ["In", "4b", 0.5, 0.2371, 0], ["In", "4c", 0.2522, 0.2522, 0.375], ["S", "8d", 0.0115, 0.2452, 0.7614], ["S", "8d", 0.2466, 0.4762, 0.9936]]}}, "notes_on_the_results": {"notes": ["Through its 6 S, Mg shares edges with 2 Mg and 4 In, and corners with 6 In. Through its 6 S, In1 shares edges with 4 Mg and 2 In, and corners with 6 In (In–S–In 120 to 123°). Through its 4 S, In2 shares corners with 6 Mg and 6 In (In–S–In 120 to 123°).", "Another structure of this formula, one from the Materials Project in space group Fd-3m, lies 3 meV per atom below the crystal, which counts as a tie, and has nearly the same volume.", "No moments survive from a start with parallel spins.", "The band gap is indirect, from X to Γ. The least direct gap lies at Γ."]}, "run_times": {"relaxation_and_ground_state": ["The learned potential PET-MAD, first guess at the structure, which DFT may not use (28 atoms): 15 s on 4 vCPUs (AMD EPYC).", "r²SCAN single point, 2 runs (28 atoms): 38 s (64 k-points) and 42 s (3×3×3 k-mesh, spin-polarised) on 4 vCPUs (AMD EPYC).", "r²SCAN relaxation (28 atoms, 3×3×3 k-mesh, 4 steps): 12 s on 16 vCPUs (AMD EPYC).", "r²SCAN single point with band energies (28 atoms, 3×3×3 k-mesh, bands at 29 k-points): 17 s on 16 vCPUs (AMD EPYC).", "r²SCAN single point with band energies (28 atoms, 3×3×3 k-mesh, bands at 7 k-points): 29 s on 4 vCPUs (AMD EPYC).", "Together these used 16 vCPU-minutes."]}}